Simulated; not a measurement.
{"formula": "CsNa2TlF6", "space_group": "R3", "property": "band gap", "method": {"name": "HSE06, without phonons or spin–orbit coupling, but for the values that name the coupling", "program": "dft"}, "notes": ["HSE06's band edges were sought on its k-mesh, at points where the ground state's bands lie at or near their edges, and where its own levels pointed to a narrower gap. So a place that symmetry doesn't fix is usually taken from those bands, and is only rough.", "The change that spin–orbit coupling makes to the gap is from HSE06 made self-consistent with it.", "Coordinates of k are in the reciprocal axes of the conventional cell."], "structure": {"cell": {"a": 6.004, "c": 16.288}, "sites": [["Cs", "3a", 0, 0, 0], ["Na", "3a", 0, 0, 0.2237], ["Na", "3a", 0, 0, 0.7388], ["Tl", "3a", 0, 0, 0.5384], ["F", "9b", 0.0097, 0.328, 0.4778], ["F", "9b", 0.1487, 0.7889, 0.297]], "relaxed_in": "r²SCAN", "starting_structure": "a calculated one from the Alexandria database"}, "values": {"band_gap_eV": 5.33, "gap_type": "indirect", "valence_top_at": "near k = (0, 0, 1.14)", "conduction_bottom_at": "Γ", "least_direct_gap_eV": 5.38, "least_direct_gap_at": "Γ", "band_gap_with_spin_orbit_eV": 5.28, "least_direct_gap_with_spin_orbit_eV": 5.35}, "ground_state": {"method": "r²SCAN", "program": "dft", "energy_above_hull_meV_per_atom": 51, "band_gap_eV": 4.03, "band_gap_with_spin_orbit_eV": 3.99, "magnetic_order": "none"}, "notes_on_the_results": {"on_the_method": {"known_error": "In our tests on ten ionic halides to which it gave 4 to 6 eV, HSE06 was 1.1 to 2.6 eV narrower than the measured band gap."}}, "run_times": {"this_property": ["HSE06 single point with band energies, 2 runs (10 atoms): 9 s (25 k-points, bands at 1 k-point) and 34 s (3×3×3 k-mesh, bands at 4 k-points) on 16 vCPUs (Intel Xeon).", "HSE06+SOC single point with band energies (10 atoms, 25 k-points, bands at 1 k-point): 2.4 min on 16 vCPUs (Intel Xeon).", "Together these used 49 vCPU-minutes."]}}